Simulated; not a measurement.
{"subject": "A step of wet etching: the Si–O bond of Si(C₆H₅)(OH)₂–OSiH₃, attacked in water by water, helped by H₃PO₄, with 3 further water molecules", "context": "The cluster is a free molecule that stands for one site of a low-k film or a silane's monolayer, with no lattice to hold it. The etchant is met in hot phosphoric acid. Clusters and etchants are crossed systematically, so this needn't be a workable etch, and one step's rate isn't a film's etch rate.", "cluster_smiles": "O[Si:1](O)(c1ccccc1)[O:2][SiH3]", "etchant_smiles": "[OH2:3].OP(O)(O)=O", "numbered_atoms": "1 is the centre, 2 leaves it, and 3 or an atom like it attacks. Protons on N, O, S and halogens are free to move, so the names are of the starting forms.", "total_charge": 0, "method": {"search": "A learned potential (OrbMol-v2), with a correction for the solvent that we fitted to DFT, searched at random for the complexes, intermediates and saddles, with protons passing directly or by way of the other molecules. It kept only paths on which the named etchant breaks the named bond, though a water may bind the centre too, and which leave the cluster's other bonds whole. So an attack by another of the molecules, on another bond or on a capping group may be faster. Most of that search ran on a quicker network that we taught to copy the potential, which then refined the lowest. All structures are closed shells, so no path by way of radicals, or of the solid's own electrons and holes, was searched.", "structures_and_vibrations": "B3LYP-D4 in PySCF, in a C-PCM continuum of water with SMD's radii (but at least 2 Å for metals), then converged the lowest candidates, followed each saddle downhill to both its ends by relaxations in short steps, and gave the vibrations, by differences of its forces. Its basis is def2-SVP on H to F, and def2-TZVP on heavier atoms without the main groups' f functions, with diffuse functions on N, chalcogens and halogens. Every structure, vibration and energy here is from DFT or beyond. ", "energies": "Final energies are single points by PySCF, in the def2-TZVPD basis with density fitting, in SMD's continuum of water at 25 °C, with SMD18's radii for Br and I and at least 2 Å for each metal. Elements past Kr have def2's scalar-relativistic core potentials, and there is no other relativity, no spin–orbit coupling and no counterpoise correction. The second continuum is C-PCM, with 1.2 times the van der Waals radii (1.32 Å for H, and at least 2.4 Å for metals) and no surface tensions. The values in a vacuum are on the same structures. There most ions with two or more negative charges don't bind their last electrons, which only the basis holds in. CCSD(T) is a composite estimate of its basis limit in a vacuum, with ωB97M-V's solvation energy added: Hartree–Fock in quadruple zeta, MP2's correlation extrapolated from triple and quadruple zeta (both by PySCF), and Psi4's DLPNO-CCSD(T) less its local MP2 in triple zeta, with its normal cut-offs, but for a tight one on pairs and looser ones on triples. The bases are jun-cc-pV(n+d)Z for H, B to F and Al to Cl, cc-pwCVnZ for the d block, and aug-cc-pwCVnZ less its highest diffuse shell for the heavier p block, with core potentials from Cu on. The d block's outer cores and the heavier p block's d shells are correlated, and other cores are frozen. On 14 small reactions of ours, the local approximation was 0.014 eV (0.6% of their mean size) from canonical CCSD(T) on average, and at most 0.04 eV (3%), and bound every complex a little too weakly.", "charges_and_bond_orders": "Charges, Wiberg's bond orders (both in intrinsic atomic orbitals) and frontier levels are ωB97M-V's in SMD. Atoms are numbered by their lines in that point's own structure, and angles are in degrees.", "free_energies": "A free energy adds to each method's energy the zero-point and thermal terms of a rigid rotor and harmonic oscillator, with Grimme's free-rotor entropy for soft modes, at 1 mol/L. Each state is the lowest arrangement that was found for it, with no symmetry number or entropy of conformers, so values are for one bond. Changes of conformer and of hydrogen bonds, the moves of protons away from an intermediate's centre or within the reactants' and products' complexes, and a metal's uptake of water are all taken to be fast.", "barriers_and_rates": "The barrier is the largest rise in free energy along the path, from the separate reactants, their complex, or any intermediate that is reached before that rise's top. B3LYP-D4, with estimated thermal terms, judges which minima off the path are so reached. But where such a minimum seemed deep enough to raise the barrier, and its way in lay within about 30 kJ/mol of that top, ωB97M-V at 25 °C settles it for all methods. Every method's barrier is along the path that is lowest by ωB97M-V, which needn't be its own lowest. Rates are Eyring's, with no tunnelling or recrossing. The continuum is that of pure water at 25 °C at every temperature, which is a rough stand-in for a hot or concentrated bath, and its own entropy is counted in the energy. Bringing molecules together costs a gas's entropy here, so a barrier from the separate reactants probably grows too fast with temperature, by roughly 15 kJ/mol in 100 K, and these rates give no reliable activation energy."}, "known_errors": "These calculations missed their check against measurements, in every method. On 31 measured rates of molecules in water, ωB97M-V's barriers are 13 kJ/mol (17%) off on average, which is over a hundredfold in rate. It orders 49 of 53 clearly different pairs of molecules' rates rightly, but its differences are about as far off as the measured ones are large. Against 19 etch rates of Si, Ge and their compounds, each taken as one site's barrier, it's 27 kJ/mol (30%) off, and orders only 16 of 21 clear pairs rightly, so it doesn't predict selectivities. Its 22 activation energies are 30 kJ/mol (51%) too low on average. No molecule tested an oxidation, fluoride's attack on Si, or any bond of Si or Ge but Si–O, and nothing tested HfO₂, ZrO₂, a low-k film or any III–V compound but AlN. For Si–O bonds, ωB97M-V's barriers are 13 kJ/mol (19%) too high on average for four methylsiloxanes with H₃O⁺ and OH⁻, but 30 (30%) too low against six etch rates of silica. Water's own path also runs in such a bath, so a barrier above water's doesn't mean that this etchant slows the step. In our own tests, three new searches in place of the one, with an earlier and less thorough way of following them up, moved 102 barriers by 4 kJ/mol (6%) on average, 13 of them by over 10, and by at most 26. Converging and vibrating the structures again in a triple-zeta basis on every atom moved 21 smaller cases' barriers by 1.2 kJ/mol (1.4%) on average, and by at most 4. The forces leave out the grid's response. Adding it, on a finer grid, moved 34 structures' free energies by 0.3 kJ/mol on average (0.4% of a typical barrier), and by at most 3.", "separate_reactants": {"about": "The zero of every level is the cluster alone at 1 mol/L, and the etchant together with its waters at 1 mol/L, each in the continuum.", "cluster": {"centre": "Si2", "centre's_charge": 1.84, "centre's_neighbours": [{"atoms": "Si2–O4", "group": "O(Si), which leaves", "length_ang": 1.632, "bond_order": 0.72, "charge": -1.02, "hydrogen_bonds_accepted": 0}, {"atoms": "Si2–O1", "group": "OH", "length_ang": 1.642, "bond_order": 0.77, "charge": -0.91, "hydrogen_bonds_accepted": 0, "angle_from_the_leaving_atom": 111}, {"atoms": "Si2–O3", "group": "OH", "length_ang": 1.648, "bond_order": 0.75, "charge": -0.91, "hydrogen_bonds_accepted": 0, "angle_from_the_leaving_atom": 103}, {"atoms": "Si2–C6", "group": "C(C)(C)", "length_ang": 1.848, "bond_order": 0.75, "charge": -0.46, "angle_from_the_leaving_atom": 111}], "highest_filled_eV": -9.468, "lowest_empty_eV": 0.739}, "etchant_with_its_waters": {"molecules": "H₃PO₄ + 4 H₂O", "highest_filled_eV": -11.133}}, "mechanism": "associative: the centre takes a new group, and the bond breaks afterwards", "lowest_path_found": [{"point": "the reactants' complex", "molecules": "Si₂C₆H₁₀O₃ + H₂PO₄⁻ + H₃O⁺ + 3 H₂O", "free_energy_at_25_C_kJ_per_mol": {"PBE0-D3(BJ)": 13.0, "r²SCAN-D4": 9.8, "LC-ωPBE-D3(BJ)": 22.2, "ωB97M-V in C-PCM": 33.2}, "energy_without_thermal_terms_by_ωB97M-V_kJ_per_mol": -52.6, "centre": "Si2", "centre's_charge": 1.82, "centre's_neighbours": [{"atoms": "Si2–O10", "group": "O(Si), which leaves", "length_ang": 1.63, "bond_order": 0.74, "charge": -1.01, "hydrogen_bonds_accepted": 0}, {"atoms": "Si2–O1", "group": "OH", "length_ang": 1.649, "bond_order": 0.74, "charge": -0.89, "hydrogen_bonds_accepted": 1, "angle_from_the_leaving_atom": 110}, {"atoms": "Si2–O3", "group": "OH", "length_ang": 1.641, "bond_order": 0.76, "charge": -0.9, "hydrogen_bonds_accepted": 1, "angle_from_the_leaving_atom": 105}, {"atoms": "Si2–C4", "group": "C(C)(C)", "length_ang": 1.85, "bond_order": 0.76, "charge": -0.46, "angle_from_the_leaving_atom": 112}]}, {"point": "saddle 1", "what": "Between the two ends of its descents, Si2–O12 forms.", "unstable_mode_per_cm": "104i", "that_mode_mostly_changes": ["Si2–O12"], "free_energy_at_25_C_kJ_per_mol": {"ωB97M-V": 71.7, "PBE0-D3(BJ)": 75.0, "r²SCAN-D4": 74.8, "LC-ωPBE-D3(BJ)": 72.4, "ωB97M-V in C-PCM": 75.3}, "energy_without_thermal_terms_by_ωB97M-V_kJ_per_mol": 5.2, "centre": "Si2", "centre's_charge": 1.78, "centre's_neighbours": [{"atoms": "Si2–O10", "group": "O(Si), which leaves", "length_ang": 1.706, "bond_order": 0.61, "charge": -0.99, "hydrogen_bonds_accepted": 1}, {"atoms": "Si2–O1", "group": "OH", "length_ang": 1.663, "bond_order": 0.71, "charge": -0.84, "hydrogen_bonds_accepted": 1, "angle_from_the_leaving_atom": 95}, {"atoms": "Si2–O3", "group": "OH", "length_ang": 1.658, "bond_order": 0.73, "charge": -0.87, "hydrogen_bonds_accepted": 1, "angle_from_the_leaving_atom": 99}, {"atoms": "Si2–C4", "group": "C(C)(C)", "length_ang": 1.848, "bond_order": 0.76, "charge": -0.43, "angle_from_the_leaving_atom": 103}, {"atoms": "Si2–O12", "group": "OH₂", "length_ang": 2.326, "bond_order": 0.21, "charge": -0.76, "hydrogen_bonds_accepted": 0, "angle_from_the_leaving_atom": 175}]}, {"point": "intermediate 1", "what": "an adduct", "molecules": "Si₂C₆H₁₂O₄ + H₃PO₄ + 3 H₂O", "free_energy_at_25_C_kJ_per_mol": {"ωB97M-V": 63.1, "PBE0-D3(BJ)": 63.2, "r²SCAN-D4": 61.6, "LC-ωPBE-D3(BJ)": 61.3, "ωB97M-V in C-PCM": 66.1}, "energy_without_thermal_terms_by_ωB97M-V_kJ_per_mol": -7.8, "centre": "Si2", "centre's_charge": 1.77, "centre's_neighbours": [{"atoms": "Si2–O10", "group": "O(Si), which leaves", "length_ang": 1.727, "bond_order": 0.58, "charge": -0.99, "hydrogen_bonds_accepted": 1}, {"atoms": "Si2–O1", "group": "OH", "length_ang": 1.665, "bond_order": 0.73, "charge": -0.87, "hydrogen_bonds_accepted": 1, "angle_from_the_leaving_atom": 96}, {"atoms": "Si2–O3", "group": "OH", "length_ang": 1.67, "bond_order": 0.71, "charge": -0.84, "hydrogen_bonds_accepted": 1, "angle_from_the_leaving_atom": 93}, {"atoms": "Si2–C4", "group": "C(C)(C)", "length_ang": 1.854, "bond_order": 0.75, "charge": -0.43, "angle_from_the_leaving_atom": 100}, {"atoms": "Si2–O12", "group": "OH₂", "length_ang": 2.149, "bond_order": 0.27, "charge": -0.72, "hydrogen_bonds_accepted": 0, "angle_from_the_leaving_atom": 174}]}, {"point": "saddle 2", "what": "Between the two ends of its descents, H36 moves from O20 to O18 and H40 moves from O12 to O20.", "unstable_mode_per_cm": "525i", "that_mode_mostly_changes": ["O18–H36", "O20–H36"], "free_energy_at_25_C_kJ_per_mol": {"ωB97M-V": 85.9, "PBE0-D3(BJ)": 75.9, "r²SCAN-D4": 68.7, "LC-ωPBE-D3(BJ)": 77.4, "ωB97M-V in C-PCM": 91.0}, "energy_without_thermal_terms_by_ωB97M-V_kJ_per_mol": 16.3, "note": "By ωB97M-V, with the thermal terms, it lies under a neighbouring minimum, and so is no barrier from that side.", "centre": "Si2", "centre's_charge": 1.75, "centre's_neighbours": [{"atoms": "Si2–O10", "group": "O(Si), which leaves", "length_ang": 1.826, "bond_order": 0.48, "charge": -0.99, "hydrogen_bonds_accepted": 1}, {"atoms": "Si2–O1", "group": "OH", "length_ang": 1.697, "bond_order": 0.68, "charge": -0.87, "hydrogen_bonds_accepted": 1, "angle_from_the_leaving_atom": 88}, {"atoms": "Si2–O3", "group": "OH", "length_ang": 1.705, "bond_order": 0.66, "charge": -0.84, "hydrogen_bonds_accepted": 1, "angle_from_the_leaving_atom": 87}, {"atoms": "Si2–C4", "group": "C(C)(C)", "length_ang": 1.873, "bond_order": 0.73, "charge": -0.42, "angle_from_the_leaving_atom": 94}, {"atoms": "Si2–O12", "group": "OH", "length_ang": 1.799, "bond_order": 0.53, "charge": -0.86, "hydrogen_bonds_accepted": 1, "angle_from_the_leaving_atom": 171}], "other_changing_bonds": [{"atoms": "O12–H40", "length_ang": 1.494, "bond_order": 0.21}, {"atoms": "O18–H36", "length_ang": 1.264, "bond_order": 0.37}, {"atoms": "O20–H36", "length_ang": 1.163, "bond_order": 0.47}, {"atoms": "O20–H40", "length_ang": 1.045, "bond_order": 0.62}]}, {"point": "intermediate 2", "what": "an adduct", "molecules": "Si₂C₆H₁₁O₄⁻ + H₃PO₄ + H₃O⁺ + 2 H₂O", "free_energy_at_25_C_kJ_per_mol": {"ωB97M-V": 87.7, "PBE0-D3(BJ)": 79.1, "r²SCAN-D4": 73.8, "LC-ωPBE-D3(BJ)": 80.5, "ωB97M-V in C-PCM": 91.8}, "energy_without_thermal_terms_by_ωB97M-V_kJ_per_mol": 10.0, "centre": "Si2", "centre's_charge": 1.75, "centre's_neighbours": [{"atoms": "Si2–O10", "group": "O(Si), which leaves", "length_ang": 1.839, "bond_order": 0.47, "charge": -0.99, "hydrogen_bonds_accepted": 1}, {"atoms": "Si2–O1", "group": "OH", "length_ang": 1.708, "bond_order": 0.65, "charge": -0.85, "hydrogen_bonds_accepted": 1, "angle_from_the_leaving_atom": 88}, {"atoms": "Si2–O3", "group": "OH", "length_ang": 1.707, "bond_order": 0.66, "charge": -0.84, "hydrogen_bonds_accepted": 1, "angle_from_the_leaving_atom": 86}, {"atoms": "Si2–C4", "group": "C(C)(C)", "length_ang": 1.875, "bond_order": 0.73, "charge": -0.42, "angle_from_the_leaving_atom": 93}, {"atoms": "Si2–O12", "group": "OH", "length_ang": 1.771, "bond_order": 0.56, "charge": -0.89, "hydrogen_bonds_accepted": 1, "angle_from_the_leaving_atom": 171}]}, {"point": "saddle 3", "what": "Between the two ends of its descents, Si2–O10 breaks and H35 moves from O16 to O10.", "unstable_mode_per_cm": "642i", "that_mode_mostly_changes": ["O10–H35", "O16–H35"], "free_energy_at_25_C_kJ_per_mol": {"ωB97M-V": 83.8, "PBE0-D3(BJ)": 73.6, "r²SCAN-D4": 68.0, "LC-ωPBE-D3(BJ)": 75.1, "ωB97M-V in C-PCM": 89.3}, "energy_without_thermal_terms_by_ωB97M-V_kJ_per_mol": 17.0, "note": "By ωB97M-V, with the thermal terms, it lies under a neighbouring minimum, and so is no barrier from that side.", "centre": "Si2", "centre's_charge": 1.76, "centre's_neighbours": [{"atoms": "Si2–O10", "group": "O(Si), which leaves", "length_ang": 1.949, "bond_order": 0.38, "charge": -0.92, "hydrogen_bonds_accepted": 1}, {"atoms": "Si2–O1", "group": "OH", "length_ang": 1.694, "bond_order": 0.67, "charge": -0.85, "hydrogen_bonds_accepted": 1, "angle_from_the_leaving_atom": 86}, {"atoms": "Si2–O3", "group": "OH", "length_ang": 1.693, "bond_order": 0.68, "charge": -0.84, "hydrogen_bonds_accepted": 1, "angle_from_the_leaving_atom": 84}, {"atoms": "Si2–C4", "group": "C(C)(C)", "length_ang": 1.867, "bond_order": 0.74, "charge": -0.43, "angle_from_the_leaving_atom": 90}, {"atoms": "Si2–O12", "group": "OH", "length_ang": 1.745, "bond_order": 0.59, "charge": -0.89, "hydrogen_bonds_accepted": 1, "angle_from_the_leaving_atom": 171}], "other_changing_bonds": [{"atoms": "O10–H35", "length_ang": 1.213, "bond_order": 0.4}, {"atoms": "O16–H35", "length_ang": 1.196, "bond_order": 0.43}]}, {"point": "the products' complex", "molecules": "SiC₆H₈O₃ + H₃PO₄ + SiH₄O + 3 H₂O", "free_energy_at_25_C_kJ_per_mol": {"ωB97M-V": 35.8, "PBE0-D3(BJ)": 27.5, "r²SCAN-D4": 25.2, "LC-ωPBE-D3(BJ)": 34.3, "ωB97M-V in C-PCM": 35.1}, "energy_without_thermal_terms_by_ωB97M-V_kJ_per_mol": -33.3, "centre": "Si2", "centre's_charge": 1.82, "centre's_neighbours": [{"atoms": "Si2–O10", "group": "OH(Si), which leaves", "length_ang": 3.614, "bond_order": 0, "charge": -0.89, "hydrogen_bonds_accepted": 1}, {"atoms": "Si2–O1", "group": "OH", "length_ang": 1.639, "bond_order": 0.76, "charge": -0.9, "hydrogen_bonds_accepted": 1}, {"atoms": "Si2–O3", "group": "OH", "length_ang": 1.651, "bond_order": 0.73, "charge": -0.88, "hydrogen_bonds_accepted": 1}, {"atoms": "Si2–C4", "group": "C(C)(C)", "length_ang": 1.849, "bond_order": 0.77, "charge": -0.46}, {"atoms": "Si2–O12", "group": "OH", "length_ang": 1.65, "bond_order": 0.74, "charge": -0.88, "hydrogen_bonds_accepted": 1}]}], "barrier": {"at_25_C_kJ_per_mol": {"ωB97M-V": 87.7, "PBE0-D3(BJ)": 79.1, "r²SCAN-D4": 74.8, "LC-ωPBE-D3(BJ)": 80.5, "ωB97M-V in C-PCM": 91.8}, "range_over_the_methods_kJ_per_mol": 17.0, "that_range_as_percent_of_ωB97M-V's_barrier": 19, "by_ωB97M-V_it_runs": "from the separate reactants to intermediate 2", "its_parts_by_ωB97M-V_kJ_per_mol": {"energy_in_a_vacuum": -47.5, "the_continuum": 57.5, "zero_point_energy": 12.8, "thermal_enthalpy": -5.6, "minus_T_times_entropy": 70.6}, "the_same_rise_by_the_structures'_B3LYP-D4_kJ_per_mol": 86.8}, "rates": [{"celsius": 25, "barrier_by_ωB97M-V_kJ_per_mol": 87.7, "log10_of_the_rate_per_second_with_1_mol_per_L_of_etchant": {"ωB97M-V": -2.6, "PBE0-D3(BJ)": -1.1, "r²SCAN-D4": -0.3, "LC-ωPBE-D3(BJ)": -1.3, "ωB97M-V in C-PCM": -3.3}, "log10_of_the_dilute_rate_constant_from_the_separate_reactants_by_ωB97M-V_L_per_mol_s": -2.6}, {"celsius": 80, "barrier_by_ωB97M-V_kJ_per_mol": 100.9, "log10_of_the_rate_per_second_with_1_mol_per_L_of_etchant": {"ωB97M-V": -2.1, "PBE0-D3(BJ)": -0.8, "r²SCAN-D4": 0.0, "LC-ωPBE-D3(BJ)": -1.0, "ωB97M-V in C-PCM": -2.7}}, {"celsius": 160, "barrier_by_ωB97M-V_kJ_per_mol": 120.1, "log10_of_the_rate_per_second_with_1_mol_per_L_of_etchant": {"ωB97M-V": -1.5, "PBE0-D3(BJ)": -0.5, "r²SCAN-D4": 0.2, "LC-ωPBE-D3(BJ)": -0.7, "ωB97M-V in C-PCM": -2.0}}], "another_path": {"mechanism": "associative: the centre takes a new group, and the bond breaks afterwards", "points": ["the reactants' complex", {"point": "saddle 4", "what": "Between the two ends of its descents, Si2–O12 forms, H31 moves from O20 to O18 and H40 moves from O12 to O20.", "unstable_mode_per_cm": "586i", "that_mode_mostly_changes": ["O18–H31", "O20–H31"], "free_energy_at_25_C_kJ_per_mol": {"ωB97M-V": 87.5, "PBE0-D3(BJ)": 77.4, "r²SCAN-D4": 70.6, "LC-ωPBE-D3(BJ)": 78.8, "ωB97M-V in C-PCM": 93.9}, "energy_without_thermal_terms_by_ωB97M-V_kJ_per_mol": 19.0, "note": "By ωB97M-V, with the thermal terms, it lies under a neighbouring minimum, and so is no barrier from that side.", "centre": "Si2", "centre's_charge": 1.75, "centre's_neighbours": [{"atoms": "Si2–O10", "group": "O(Si), which leaves", "length_ang": 1.829, "bond_order": 0.48, "charge": -0.99, "hydrogen_bonds_accepted": 1}, {"atoms": "Si2–O1", "group": "OH", "length_ang": 1.692, "bond_order": 0.69, "charge": -0.86, "hydrogen_bonds_accepted": 1, "angle_from_the_leaving_atom": 88}, {"atoms": "Si2–O3", "group": "OH", "length_ang": 1.708, "bond_order": 0.66, "charge": -0.84, "hydrogen_bonds_accepted": 1, "angle_from_the_leaving_atom": 87}, {"atoms": "Si2–C4", "group": "C(C)(C)", "length_ang": 1.872, "bond_order": 0.72, "charge": -0.42, "angle_from_the_leaving_atom": 93}, {"atoms": "Si2–O12", "group": "OH", "length_ang": 1.803, "bond_order": 0.53, "charge": -0.86, "hydrogen_bonds_accepted": 1, "angle_from_the_leaving_atom": 172}], "other_changing_bonds": [{"atoms": "O12–H40", "length_ang": 1.5, "bond_order": 0.21}, {"atoms": "O18–H31", "length_ang": 1.249, "bond_order": 0.39}, {"atoms": "O20–H31", "length_ang": 1.176, "bond_order": 0.45}, {"atoms": "O20–H40", "length_ang": 1.043, "bond_order": 0.63}], "other_imaginary_modes_counted_as_real_per_cm": ["73i"]}, "intermediate 2", "saddle 3", "the products' complex"], "barrier_at_25_C_kJ_per_mol": {"ωB97M-V": 87.7, "PBE0-D3(BJ)": 79.1, "r²SCAN-D4": 73.8, "LC-ωPBE-D3(BJ)": 80.5, "ωB97M-V in C-PCM": 93.9}}, "net_reaction": {"about": "That bond's reaction with the neutral reagent, between separate molecules in the continuum with no explicit water, each at 1 mol/L but for water, which is pure. Against eight measured equilibria, ωB97M-V's net reactions are 28 kJ/mol (109%) too favourable for the four in which HF replaces a borate's OH, and 6 (47%) off on average for the rest.", "smiles": "O + O[Si](O)(O[SiH3])c1ccccc1 >> O[SiH3] + O[Si](O)(O)c1ccccc1", "free_energy_at_25_C_kJ_per_mol": {"ωB97M-V": 5.7, "PBE0-D3(BJ)": 6.5, "r²SCAN-D4": 4.7, "LC-ωPBE-D3(BJ)": 8.6, "CCSD(T)": 7.6, "ωB97M-V in C-PCM": 5.8}, "energy_without_thermal_terms_by_ωB97M-V_kJ_per_mol": 20.5}, "other_saddles_or_held_points": {"about": "These are the structures' own B3LYP-D4 energies, with no thermal terms, above the reactants' complex. None is on the paths above.", "list": [{"between": ["the reactants' complex", "the products' complex"], "is_a_saddle": true, "energy_kJ_per_mol": 89.2, "changing_bonds_ang": ["Si–O 2.04", "O–H 1.03", "O–H 1.23", "O–H 1.50", "O–H 1.56", "O–H 1.03", "O–H 1.19"]}, {"between": ["the products' complex", "intermediate 1"], "is_a_saddle": true, "energy_kJ_per_mol": 90.3, "changing_bonds_ang": ["Si–O 1.99", "O–H 1.07", "O–H 1.19", "O–H 1.40", "O–H 1.64", "O–H 1.23"]}]}, "starts_in_the_search": 6944, "series": ["Si(OH)₂R–OSiH₃, in which what changes is the group R on the centre", "Si(C₆H₅)(OH)₂–OSiH₃ with each etchant"], "structures_ang": {"the separate cluster": ["O -2.459 1.404 0.023", "Si -1.330 0.596 0.899", "O -1.122 1.272 2.387", "O -1.828 -0.916 1.258", "Si -1.733 -2.525 0.921", "C 0.217 0.562 -0.112", "C 0.314 1.187 -1.370", "C 1.500 1.130 -2.109", "C 2.609 0.443 -1.602", "C 2.530 -0.185 -0.354", "C 1.345 -0.126 0.383", "H -3.329 1.577 0.413", "H -0.831 2.196 2.429", "H -3.106 -3.080 0.894", "H -1.080 -2.733 -0.394", "H -0.943 -3.199 1.979", "H -0.545 1.724 -1.779", "H 1.559 1.621 -3.084", "H 3.536 0.398 -2.180", "H 3.395 -0.722 0.045", "H 1.301 -0.623 1.356"], "the reactants' complex": ["O 0.610 1.580 0.491", "Si -0.086 0.292 1.250", "O 0.726 -1.095 0.922", "C -1.843 0.228 0.676", "C -2.510 -1.007 0.543", "C -3.828 -1.065 0.079", "C -4.504 0.113 -0.257", "C -3.859 1.349 -0.126", "C -2.541 1.405 0.335", "O 0.035 0.469 2.866", "Si -0.670 0.894 4.292", "O 0.360 1.607 -2.131", "O 2.534 0.350 -2.388", "P 2.449 -1.152 -2.219", "O 2.717 -1.763 -3.671", "O 1.158 -1.680 -1.643", "O 3.690 -1.689 -1.390", "O 3.462 -1.070 1.176", "O -1.091 -0.455 -2.557", "O 3.225 1.533 0.094", "H 1.615 1.622 0.450", "H 0.841 -1.344 -0.039", "H -1.992 -1.937 0.794", "H -4.328 -2.032 -0.024", "H -5.532 0.069 -0.624", "H -4.385 2.271 -0.388", "H -2.048 2.376 0.421", "H -0.407 2.326 4.569", "H -0.082 0.061 5.366", "H -2.134 0.664 4.221", "H 0.343 1.714 -1.129", "H -0.333 0.870 -2.337", "H -1.790 -0.546 -1.890", "H 2.611 -2.728 -3.728", "H 1.275 1.133 -2.300", "H 3.895 -1.598 1.864", "H 2.490 -1.171 1.306", "H 3.651 -1.499 -0.403", "H -0.350 -1.032 -2.236", "H 3.507 0.738 0.592", "H 3.116 1.200 -0.824"], "saddle 1": ["O -0.731 0.975 0.598", "Si 0.220 0.024 -0.381", "O -0.121 0.071 -2.002", "C 0.912 -1.525 0.350", "C 1.245 -2.631 -0.453", "C 1.782 -3.790 0.116", "C 1.990 -3.861 1.498", "C 1.665 -2.768 2.309", "C 1.133 -1.607 1.738", "O 1.560 1.080 -0.368", "Si 3.133 0.960 0.156", "O -1.708 -1.274 -0.479", "O -0.271 3.510 0.994", "P -0.071 4.305 -0.344", "O 0.332 5.701 -0.096", "O 0.913 3.490 -1.251", "O -1.429 4.185 -1.182", "O -3.932 0.235 -1.013", "O -1.932 -2.966 1.697", "O -2.303 1.797 -2.553", "H -1.638 0.681 0.766", "H 0.572 0.490 -2.537", "H 1.080 -2.591 -1.533", "H 2.036 -4.641 -0.521", "H 2.406 -4.769 1.943", "H 1.825 -2.820 3.389", "H 0.880 -0.764 2.386", "H 3.183 0.894 1.634", "H 3.822 2.182 -0.316", "H 3.778 -0.243 -0.417", "H -2.564 -0.800 -0.630", "H -1.838 -1.863 0.301", "H -0.484 2.527 0.891", "H -2.159 4.742 -0.856", "H 1.178 2.573 -0.936", "H -3.428 0.897 -1.552", "H -4.241 0.722 -0.235", "H -1.014 -3.077 1.996", "H -2.215 -3.858 1.439", "H -1.539 1.192 -2.448", "H -2.025 2.616 -2.099"], "intermediate 1": ["O -0.299 0.861 1.801", "Si 0.028 0.737 0.173", "O -1.187 0.192 -0.834", "C 1.419 1.732 -0.541", "C 2.533 2.053 0.257", "C 3.617 2.757 -0.277", "C 3.607 3.143 -1.621", "C 2.508 2.827 -2.428", "C 1.421 2.131 -1.891", "O 0.784 -0.814 0.262", "Si 1.997 -1.519 -0.620", "O -1.096 2.565 0.065", "O -1.902 -2.317 -0.747", "P -2.121 -2.825 0.729", "O -2.215 -4.381 0.606", "O -0.791 -2.506 1.518", "O -3.324 -2.278 1.405", "O -3.000 0.262 2.496", "O -0.075 -5.526 -0.321", "O -3.625 2.251 0.780", "H 0.165 0.201 2.340", "H -1.861 0.816 -1.141", "H 2.559 1.751 1.308", "H 4.472 3.003 0.358", "H 4.455 3.690 -2.041", "H 2.497 3.126 -3.480", "H 0.569 1.894 -2.532", "H 3.323 -1.046 -0.161", "H 1.888 -2.981 -0.399", "H 1.839 -1.220 -2.063", "H -2.048 0.432 2.344", "H -0.669 3.301 0.530", "H -1.665 -1.340 -0.836", "H -1.388 -4.837 0.229", "H -0.137 -1.892 1.064", "H -3.527 1.513 1.440", "H -3.153 -0.636 2.120", "H 0.658 -4.889 -0.275", "H -0.156 -5.741 -1.265", "H -2.049 2.534 0.387", "H -4.053 2.976 1.260"], "saddle 2": ["O -0.347 0.867 1.782", "Si -0.101 0.899 0.102", "O -1.172 0.117 -0.968", "C 1.410 1.790 -0.554", "C 2.579 1.898 0.224", "C 3.713 2.559 -0.261", "C 3.704 3.112 -1.546", "C 2.554 3.011 -2.337", "C 1.417 2.365 -1.839", "O 0.758 -0.705 0.245", "Si 1.924 -1.405 -0.680", "O -1.180 2.334 -0.019", "O -1.906 -2.320 -0.696", "P -2.061 -2.733 0.813", "O -2.188 -4.292 0.803", "O -0.699 -2.388 1.520", "O -3.235 -2.128 1.501", "O -2.945 0.369 2.407", "O -0.094 -5.489 -0.182", "O -3.575 1.992 0.730", "H 0.194 0.202 2.234", "H -1.885 0.680 -1.305", "H 2.610 1.461 1.225", "H 4.607 2.638 0.364", "H 4.592 3.622 -1.931", "H 2.541 3.440 -3.342", "H 0.525 2.304 -2.467", "H 3.284 -1.110 -0.166", "H 1.716 -2.877 -0.626", "H 1.844 -0.964 -2.094", "H -1.964 0.508 2.319", "H -0.811 3.131 0.390", "H -1.624 -1.349 -0.850", "H -1.389 -4.779 0.407", "H -0.084 -1.732 1.026", "H -3.375 1.204 1.562", "H -3.104 -0.562 2.078", "H 0.587 -4.812 -0.334", "H -0.265 -5.869 -1.059", "H -2.611 2.218 0.394", "H -3.945 2.797 1.129"], "intermediate 2": ["O -0.375 0.854 1.753", "Si -0.110 0.920 0.067", "O -1.163 0.114 -1.008", "C 1.423 1.802 -0.556", "C 2.590 1.875 0.228", "C 3.734 2.534 -0.235", "C 3.738 3.118 -1.506", "C 2.590 3.050 -2.304", "C 1.443 2.409 -1.827", "O 0.766 -0.689 0.221", "Si 1.920 -1.387 -0.723", "O -1.180 2.326 -0.057", "O -1.923 -2.303 -0.657", "P -2.019 -2.702 0.858", "O -2.200 -4.253 0.874", "O -0.625 -2.390 1.508", "O -3.150 -2.055 1.590", "O -2.845 0.355 2.404", "O -0.162 -5.501 -0.152", "O -3.725 1.959 0.646", "H 0.180 0.202 2.208", "H -1.884 0.672 -1.335", "H 2.611 1.413 1.219", "H 4.625 2.587 0.396", "H 4.634 3.625 -1.875", "H 2.588 3.503 -3.299", "H 0.552 2.375 -2.460", "H 3.285 -1.123 -0.206", "H 1.689 -2.856 -0.699", "H 1.843 -0.915 -2.127", "H -1.858 0.548 2.234", "H -0.830 3.119 0.372", "H -1.628 -1.338 -0.838", "H -1.427 -4.768 0.460", "H -0.031 -1.713 1.006", "H -3.330 0.989 1.744", "H -3.002 -0.611 2.090", "H 0.525 -4.834 -0.324", "H -0.356 -5.885 -1.023", "H -2.800 2.198 0.340", "H -4.112 2.778 0.993"], "saddle 3": ["O -0.219 0.533 1.934", "Si -0.200 0.968 0.298", "O -1.284 0.259 -0.791", "C 1.246 1.982 -0.307", "C 2.474 1.985 0.383", "C 3.550 2.759 -0.062", "C 3.422 3.535 -1.220", "C 2.210 3.542 -1.921", "C 1.132 2.780 -1.462", "O 0.823 -0.667 0.020", "Si 1.874 -1.040 -1.213", "O -1.329 2.275 0.552", "O -1.948 -2.264 -0.796", "P -1.688 -2.917 0.624", "O -1.784 -4.462 0.359", "O -0.260 -2.552 1.057", "O -2.746 -2.547 1.627", "O -2.560 -0.300 2.774", "O 0.109 -5.317 -1.241", "O -3.748 1.570 1.509", "H 0.432 -0.138 2.190", "H -2.071 0.801 -0.955", "H 2.596 1.374 1.281", "H 4.492 2.754 0.492", "H 4.264 4.134 -1.575", "H 2.106 4.145 -2.827", "H 0.191 2.803 -2.017", "H 1.518 -0.307 -2.448", "H 3.271 -0.725 -0.837", "H 1.754 -2.501 -1.451", "H -1.624 0.011 2.547", "H -0.989 3.007 1.086", "H -1.704 -1.285 -0.846", "H -1.073 -4.816 -0.267", "H 0.293 -1.628 0.537", "H -3.162 0.383 2.288", "H -2.668 -1.226 2.309", "H 0.734 -4.583 -1.367", "H -0.221 -5.515 -2.132", "H -2.904 1.904 1.093", "H -4.313 1.289 0.772"], "the products' complex": ["O -0.973 0.952 1.143", "Si -0.528 1.189 -0.417", "O -0.642 -0.188 -1.322", "C 1.200 1.841 -0.512", "C 1.826 2.407 0.617", "C 3.152 2.844 0.556", "C 3.876 2.721 -0.635", "C 3.269 2.164 -1.767", "C 1.943 1.728 -1.705", "O 1.298 -1.906 -0.801", "Si 2.887 -1.659 -0.383", "O -1.699 2.133 -1.096", "O -2.277 -2.186 -0.866", "P -1.991 -2.933 0.487", "O -2.552 -4.398 0.272", "O -0.542 -2.915 0.858", "O -2.950 -2.391 1.572", "O -4.221 0.803 -1.039", "O 0.373 -0.891 2.476", "O -3.528 0.019 1.490", "H -0.443 0.307 1.700", "H 0.160 -0.779 -1.276", "H 1.276 2.499 1.556", "H 3.624 3.278 1.441", "H 4.914 3.059 -0.682", "H 3.833 2.065 -2.698", "H 1.486 1.287 -2.595", "H 3.440 -2.893 0.230", "H 3.605 -1.347 -1.638", "H 3.035 -0.538 0.573", "H -4.958 1.428 -1.117", "H -1.832 3.029 -0.750", "H -1.703 -1.378 -1.049", "H -1.982 -4.982 -0.259", "H 0.680 -2.356 -0.162", "H -3.413 1.344 -1.174", "H -3.915 0.253 0.607", "H 0.080 -1.014 3.392", "H 0.048 -1.685 1.988", "H -3.218 -1.354 1.522", "H -2.636 0.444 1.466"], "saddle 4": ["O -0.509 0.757 1.808", "Si -0.088 0.913 0.177", "O -1.080 0.258 -1.050", "C 1.500 1.758 -0.341", "C 1.703 2.174 -1.670", "C 2.899 2.788 -2.060", "C 3.913 3.005 -1.122", "C 3.727 2.603 0.206", "C 2.534 1.982 0.588", "O 0.700 -0.736 0.274", "Si 1.916 -1.411 -0.606", "O -1.061 2.430 0.178", "O -1.878 -2.175 -1.056", "P -2.222 -2.671 0.396", "O -2.402 -4.220 0.270", "O -0.940 -2.429 1.273", "O -3.447 -2.058 0.982", "O -3.176 0.326 2.147", "O -0.219 -5.426 -0.493", "O -3.543 2.174 0.635", "H -0.066 0.014 2.244", "H -1.773 0.860 -1.357", "H 0.922 2.013 -2.418", "H 3.038 3.098 -3.099", "H 4.847 3.486 -1.424", "H 4.516 2.771 0.944", "H 2.411 1.664 1.628", "H 1.822 -1.055 -2.044", "H 3.252 -1.008 -0.104", "H 1.787 -2.886 -0.475", "H -3.471 1.266 1.379", "H -0.867 3.022 -0.563", "H -1.567 -1.203 -1.109", "H -1.565 -4.717 -0.021", "H -0.247 -1.778 0.887", "H -3.335 -0.558 1.704", "H -2.187 0.423 2.174", "H 0.124 -6.024 0.191", "H 0.468 -4.745 -0.593", "H -2.542 2.368 0.414", "H -3.893 2.947 1.107"]}, "run_times": ["search by a learned potential (OrbMol-v2) plus a model of solvation (41 atoms): 1,139 s on 32 vCPUs (Intel Xeon).", "convergence of saddles, with the descents to their ends, by B3LYP-D4 in C-PCM water, in PySCF, 7 runs (41 atoms): 1,001 to 3,125 s each on 16 vCPUs (AMD EPYC, Intel Xeon).", "relaxation of the lowest candidates by B3LYP-D4 in C-PCM water, in PySCF, 8 runs (41 atoms): 153 to 2,107 s each on 16 vCPUs (AMD EPYC, Intel Xeon).", "vibrations by B3LYP-D4 in C-PCM water, in PySCF, 18 runs (41 atoms): 1,079 to 2,062 s each on 32 vCPUs (AMD EPYC, Intel Xeon).", "def2-TZVPD single points in PySCF, in four functionals in SMD water, and in ωB97M-V also in C-PCM and a vacuum, 13 runs (41 atoms): 883 to 2,053 s each on 16 vCPUs (AMD EPYC, Intel Xeon).", "search by a learned potential (OrbMol-v2) plus a model of solvation, 3 runs (18 to 21 atoms): 216 to 636 s each on 16 vCPUs (AMD EPYC, Intel Xeon).", "relaxation of the lowest candidates by B3LYP-D4 in C-PCM water, in PySCF, 2 runs (20 to 21 atoms): 182 to 355 s each on 8 vCPUs (AMD EPYC).", "vibrations by B3LYP-D4 in C-PCM water, in PySCF, 3 runs (18 to 21 atoms): 297 to 444 s each on 16 vCPUs (AMD EPYC).", "search by a learned potential (OrbMol-v2) plus a model of solvation, 2 runs (3 to 6 atoms): 10 to 18 s each on 4 vCPUs (AMD EPYC).", "relaxation of the lowest candidates by B3LYP-D4 in C-PCM water, in PySCF, 3 runs (3 to 18 atoms): 17 to 396 s each on 4 vCPUs (AMD EPYC).", "vibrations by B3LYP-D4 in C-PCM water, in PySCF, 2 runs (3 to 6 atoms): 7 to 21 s each on 4 vCPUs (AMD EPYC).", "def2-TZVPD single points in PySCF, in four functionals in SMD water, and in ωB97M-V also in C-PCM and a vacuum, 5 runs (3 to 21 atoms): 18 to 479 s each on 4 vCPUs (AMD EPYC, Intel Xeon)."]}